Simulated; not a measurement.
{"material": "Hf0.5Zr0.5O2 with Ga on 6.25% of the cation sites and compensating vacancies on 1.56% of the O sites, as a (001) film at +1% biaxial strain", "wanted": "its permittivity, stiffness and piezoelectric constants", "series": ["Hf0.5Zr0.5O2 with 2 X on cation sites and 1 anion vacancy, in a cell of 32 formula units, as a (001) film at +1% strain: the element X changes", "Hf0.5Zr0.5O2 with 2 Ga on cation sites and 1 anion vacancy, in a cell of 32 formula units, as a (001) film: the strain changes", "Fluorite oxides with 2 Ga on cation sites and 1 anion vacancy, in a cell of 32 formula units, as a (001) film at +1% strain: the host changes"], "method": "Plane-wave PAW DFT in our DFT code, at 0 K, in a neutral periodic cell of 32 formula units, Hf15Zr15Ga2O63, with a smooth cutoff centred at 570 eV (510 in HSE06). Structures were searched with the learned potential PET-MAD, and relaxed on the forces of r²SCAN+rVV10. The cations are in one fixed quasi-random arrangement. Vacancies and guest anions are on the lowest sites that a search of each stress-free phase found. The search for the tetragonal phase leans against forms in which Hf and Zr lose their eighth bond, so such a form can lie lower. The film is a bulk cell with no surfaces, whose plane is held at this strain from the same composition's stress-free polar phase (positive is tensile). It can stretch and shear out of that plane. The other phases are clamped to that plane, each in the lowest of the orientations that fit it best. One that wasn't found may last in an orientation that fits less well. Values in r²SCAN, PBEsol and LDA are each relaxed again in that functional, on its own lattice. Gaps are between the last filled and the first empty level on four k-points that include Γ, after a search for lower electronic states, and HSE06's are on the r²SCAN+rVV10 structures. Optical permittivities and Born charges are by perturbation theory, on k-points that our DFT code refines. The ions' harmonic response, the stiffness and the Berry phases are by finite differences on the k-point (¼, ¼, ¼).", "definitions": "Permittivities are relative and at fixed strain, stiffnesses are at fixed field, and piezoelectric constants are the proper ones. All are those of one domain, with no part from moving walls, hopping defects or a change of phase. Axes 1, 2 and 3 are x, y and z, which lie along or near each cell's a, b and c. In the polar phase a is the long axis, and c points along the polarisation as counted from the fluorite structure. The tetragonal phase has a cell like the fluorite's, and its fourfold axis is that of its largest shift, which is usually a. d33f is along the normal of the film, with the plane across it clamped. A mean is a third of the trace. Stiffnesses are the slopes of the stress in the strained state, and C13 is that of σ3. The effective polar frequency is that at which one vibration with all the Born charges' strength would give the ions' part of the permittivity. The shifts are means along axis 3, for a field or a strain along it, and linearity is tested only there. Coordinations are Hoppe's effective ones.", "known_errors": ["Mean errors of r²SCAN+rVV10 against measurements at room temperature, with marks that were set beforehand: monoclinic and polar fluorites' static permittivity, 17% on 4 values (mark 25%); bulk yttria-stabilised zirconia's static permittivity, 21% on 4 values (mark 20%) and 44% on 1 change with doping, which misses; doped tetragonal and cubic films' static permittivity, 41% on 6 values (mark 25%), which misses; yttria-stabilised zirconia's optical permittivity, 9% on 1 value (mark 10%).", "For HfO2 and its alloys alone, the sizes were off by these amounts: static permittivity −31 to +145% (8 values).", "For ZrO2 and its alloys alone, the sizes were off by these amounts: static permittivity −11 to +27% (6 values); optical permittivity +9% (1 value).", "Laboratories differ by up to about half on these permittivities. Stiffnesses, piezoelectric constants, strained films and uncompensated vacancies weren't checked against measurements.", "Against denser k-meshes, in one or two doped cells, the semilocal permittivities, stiffnesses and e33 moved by 0.2% at most, and the shears' e by under 2%, but the one k-point splits tetragonal HfO2's two equal principal values by up to 6%.", "In 16 polar cells VASP, along our DFT code's patterns of shifts, differed on average by 2.9% in the ions' part of ε33, 3.7% in e33 and 0.6% in C33.", "In 3 doped hafnias, the standard deviation between two or three quasi-random arrangements was 0 to 2% in the monoclinic phase's mean static permittivity, 1 to 5% in the polar one's, 18 to 39% in the tetragonal one's and 7 to 43% in e33.", "In 5 doped zirconias, the standard deviation between two or three quasi-random arrangements was 0 to 1% in the monoclinic phase's mean static permittivity, 1 to 10% in the polar one's, 2 to 7% in the tetragonal one's and 3 to 32% in e33."], "doubts": ["Some of these results are doubtful; see the notes after them."], "phases": {"polar orthorhombic (Pca2₁)": {"mean_static_permittivity": {"r²SCAN+rVV10": 25.4, "r²SCAN": 26.3, "PBEsol": 26.7, "LDA": 25.3}, "static_permittivity_normal_to_the_film": {"r²SCAN+rVV10": 28.5, "r²SCAN": 29.3, "PBEsol": 29.3, "LDA": 28.2}, "static_permittivity_11_22_33": {"r²SCAN+rVV10": [20.6, 27.1, 28.5], "r²SCAN": [20.9, 28.7, 29.3], "PBEsol": [21.9, 28.9, 29.3], "LDA": [21.0, 26.8, 28.2]}, "mean_optical_permittivity": {"r²SCAN+rVV10": 4.82, "r²SCAN": 4.8, "PBEsol": 5.26, "LDA": 5.26}, "e33_C_per_m2": {"r²SCAN+rVV10": -1.54, "r²SCAN": -1.47, "PBEsol": -1.5, "LDA": -1.58}, "e31_C_per_m2": {"r²SCAN+rVV10": -2.09, "r²SCAN": -2.47, "PBEsol": -2.03, "LDA": -1.42}, "e32_C_per_m2": {"r²SCAN+rVV10": -1.65, "r²SCAN": -1.67, "PBEsol": -1.62, "LDA": -1.5}, "e15_C_per_m2": {"r²SCAN+rVV10": -0.37, "r²SCAN": -0.46, "PBEsol": -0.39, "LDA": -0.27}, "e24_C_per_m2": {"r²SCAN+rVV10": 0.81, "r²SCAN": 0.78, "PBEsol": 0.83, "LDA": 0.9}, "d33f_pm_per_V": {"r²SCAN+rVV10": -4.08, "r²SCAN": -3.93, "PBEsol": -4.18, "LDA": -4.22}, "C11_C22_C33_GPa": {"r²SCAN+rVV10": [291, 377, 380], "r²SCAN": [260, 371, 377], "PBEsol": [285, 360, 363], "LDA": [326, 383, 379]}, "C23_C13_C12_GPa": {"r²SCAN+rVV10": [124, 91, 103], "r²SCAN": [122, 79, 90], "PBEsol": [121, 92, 102], "LDA": [130, 109, 123]}, "C44_C55_C66_GPa": {"r²SCAN+rVV10": [75, 61, 96], "r²SCAN": [74, 52, 89], "PBEsol": [70, 57, 92], "LDA": [73, 66, 102]}, "gap_eV": {"r²SCAN+rVV10": 3.95, "r²SCAN": 3.98, "PBEsol": 3.52, "LDA": 3.52, "HSE06": 5.07}, "lattice_constants_A": {"r²SCAN+rVV10": [5.296, 5.077, 5.031], "r²SCAN": [5.316, 5.089, 5.046], "PBEsol": [5.288, 5.073, 5.024], "LDA": [5.237, 5.035, 4.98]}, "what_explains_them_in_r²SCAN+rVV10": {"angles_deg": [90.2, 90.1, 90.0], "volume_per_cation_site_A3": 33.82, "density_g_per_cm3": 7.968, "by_element": {"Ga": {"coordination": 4.8, "bond_A": 1.959, "bader_charge_e": 2.0, "mean_born_charge_e": 3.47, "shift_against_O_pm_per_MV_per_cm": 0.98, "shift_against_O_pm_per_percent_of_strain": -1.41}, "Hf": {"coordination": 6.6, "bond_A": 2.132, "bader_charge_e": 2.73, "mean_born_charge_e": 5.21, "shift_against_O_pm_per_MV_per_cm": 1.01, "shift_against_O_pm_per_percent_of_strain": -1.02}, "Zr": {"coordination": 6.5, "bond_A": 2.141, "bader_charge_e": 2.69, "mean_born_charge_e": 5.29, "shift_against_O_pm_per_MV_per_cm": 1.04, "shift_against_O_pm_per_percent_of_strain": -1.13}, "O": {"coordination": 3.3, "bond_A": 2.126, "bader_charge_e": -1.35, "mean_born_charge_e": -2.61}}, "mean_stress_in_the_plane_GPa": 4.0, "anions'_mean_polar_shift_A": 0.236, "vacancies'_and_guest_anions'_sites": [{"what": "anion vacancy", "bonded_sites": ["Ga", "Zr", "Zr"], "nearest_dopant_A": 2.1}], "effective_polar_frequency_per_cm": 283, "ions'_part_of_the_permittivity_33": {"linear": 23.7, "between fields of ±1 MV/cm": 23.8}, "with_the_ions_clamped": {"e33_C_per_m2": 0.55, "C33_GPa": 431}, "ions'_part_of_e33_C_per_m2": {"linear": -2.09, "between strains of ±0.5%": -2.09}}}, "tetragonal (P4₂/nmc)": {"orientation": "It has its fourfold axis in the film's plane.", "mean_static_permittivity": {"LDA": 39.1}, "static_permittivity_normal_to_the_film": {"r²SCAN+rVV10": 36.6, "LDA": 38.6}, "static_permittivity's_principal_values": {"r²SCAN+rVV10": [18.8, 36.6, 44.8], "LDA": [19.7, 38.3, 59.4]}, "mean_optical_permittivity": {"r²SCAN+rVV10": 4.77, "LDA": 5.24}, "gap_eV": {"r²SCAN+rVV10": 4.41, "LDA": 4.08, "HSE06": 5.55}, "lattice_constants_A": {"r²SCAN+rVV10": [5.296, 5.077, 5.042], "LDA": [5.237, 5.035, 4.989]}, "share_of_Hf_and_Zr_with_eight_bonds_of_those_that_vacancies_allow": {"r²SCAN+rVV10": 0.27, "LDA": 0.46}, "no_value": {"r²SCAN": "It distorted past our own limits for counting it as that phase. It ended 0.32 Å rms from the pure tetragonal phase, with 0 atoms over 0.7 Å from its sites, and 32% of the way to the polar phase.", "PBEsol": "It distorted past our own limits for counting it as that phase. It ended 0.32 Å rms from the pure tetragonal phase, with 0 atoms over 0.7 Å from its sites, and 33% of the way to the polar phase."}, "what_explains_them_in_r²SCAN+rVV10": {"angles_deg": [88.8, 87.8, 90.0], "volume_per_cation_site_A3": 33.86, "density_g_per_cm3": 7.958, "by_element": {"Ga": {"coordination": 4.2, "bond_A": 1.894, "bader_charge_e": 2.0, "mean_born_charge_e": 3.38, "shift_against_O_pm_per_MV_per_cm": 0.79}, "Hf": {"coordination": 6.2, "bond_A": 2.114, "bader_charge_e": 2.72, "mean_born_charge_e": 5.15, "shift_against_O_pm_per_MV_per_cm": 1.25}, "Zr": {"coordination": 6.3, "bond_A": 2.14, "bader_charge_e": 2.69, "mean_born_charge_e": 5.3, "shift_against_O_pm_per_MV_per_cm": 1.55}, "O": {"coordination": 3.1, "bond_A": 2.112, "bader_charge_e": -1.35, "mean_born_charge_e": -2.6}}, "mean_stress_in_the_plane_GPa": 2.3, "anions'_mean_tetragonal_shift_along_a_b_c_A": [0.34, 0.01, 0.03], "vacancies'_and_guest_anions'_sites": [{"what": "anion vacancy", "bonded_sites": ["Ga", "Hf", "Hf", "Hf"], "nearest_dopant_A": 2.4}], "effective_polar_frequency_per_cm": 238, "ions'_part_of_the_permittivity_33": {"linear": 31.7, "between fields of ±1 MV/cm": 32.7}}}, "monoclinic (P2₁/c)": {"orientation": "It has its long axis (when stress-free) in the film's plane and its twofold axis in the film's plane.", "mean_static_permittivity": {"r²SCAN+rVV10": 18.3, "r²SCAN": 18.5, "PBEsol": 19.0, "LDA": 18.1}, "static_permittivity_normal_to_the_film": {"r²SCAN+rVV10": 20.8, "r²SCAN": 21.1, "PBEsol": 21.8, "LDA": 20.8}, "static_permittivity's_principal_values": {"r²SCAN+rVV10": [15.3, 18.6, 20.9], "r²SCAN": [15.6, 18.6, 21.3], "PBEsol": [16.0, 19.2, 21.8], "LDA": [15.2, 18.4, 20.8]}, "mean_optical_permittivity": {"r²SCAN+rVV10": 4.65, "r²SCAN": 4.63, "PBEsol": 5.05, "LDA": 5.06}, "gap_eV": {"r²SCAN+rVV10": 4.2, "r²SCAN": 4.26, "PBEsol": 3.67, "LDA": 3.64, "HSE06": 5.33}, "lattice_constants_A": {"r²SCAN+rVV10": [5.296, 5.077, 5.162], "r²SCAN": [5.316, 5.089, 5.174], "PBEsol": [5.288, 5.073, 5.159], "LDA": [5.237, 5.035, 5.118]}, "what_explains_them_in_r²SCAN+rVV10": {"angles_deg": [90.2, 99.3, 90.0], "volume_per_cation_site_A3": 34.24, "density_g_per_cm3": 7.87, "by_element": {"Ga": {"coordination": 5.2, "bond_A": 1.979, "bader_charge_e": 2.0, "mean_born_charge_e": 3.5, "shift_against_O_pm_per_MV_per_cm": 0.6}, "Hf": {"coordination": 6.6, "bond_A": 2.117, "bader_charge_e": 2.72, "mean_born_charge_e": 5.14, "shift_against_O_pm_per_MV_per_cm": 0.6}, "Zr": {"coordination": 6.5, "bond_A": 2.123, "bader_charge_e": 2.68, "mean_born_charge_e": 5.24, "shift_against_O_pm_per_MV_per_cm": 0.63}, "O": {"coordination": 3.4, "bond_A": 2.114, "bader_charge_e": -1.35, "mean_born_charge_e": -2.58}}, "mean_stress_in_the_plane_GPa": -3.6, "vacancies'_and_guest_anions'_sites": [{"what": "anion vacancy", "bonded_sites": ["Ga", "Hf", "Zr"], "nearest_dopant_A": 2.1}], "effective_polar_frequency_per_cm": 347, "ions'_part_of_the_permittivity_33": {"linear": 16.0, "between fields of ±1 MV/cm": 16.0}}}}, "changes": {"from": "Hf0.5Zr0.5O2 with Ga on 6.25% of the cation sites and compensating vacancies on 1.56% of the O sites, as a (001) film at 0% biaxial strain", "the polar phase's static permittivity normal to the film": {"r²SCAN+rVV10": 0.5, "r²SCAN": 0.6, "PBEsol": 0.4, "LDA": 0.1, "methods_agree_on_the_sign": "too close to tell"}, "the polar phase's e33, in C/m²": {"r²SCAN+rVV10": -0.31, "r²SCAN": -0.34, "PBEsol": -0.33, "LDA": -0.36, "methods_agree_on_the_sign": "yes"}, "the polar phase's d33 with its plane clamped, in pm/V": {"r²SCAN+rVV10": -0.97, "r²SCAN": -1.03, "PBEsol": -1.08, "LDA": -1.15, "methods_agree_on_the_sign": "yes"}, "the tetragonal phase's static permittivity normal to the film, with its fourfold axis in the film's plane": {"LDA": -10.8, "methods_agree_on_the_sign": "yes", "note": "In at least one method the other case's tetragonal cell is far from its pure phase."}}, "r²SCAN+rVV10_structure_of_the_polar_phase": {"cell_A": [[10.592, 0.0, 0.0], [0.0, 10.154, 0.0], [-0.017, -0.035, 10.062]], "fractional_positions": {"Ga": "0.0002 0.9974 0.9919; 0.7742 0.5049 0.7333", "Hf": "0.9855 0.9923 0.4998; 0.0174 0.7647 0.2432; 0.9872 0.4937 0.4980; 0.0067 0.2554 0.7511; 0.7346 0.7558 0.5020; 0.7385 0.2639 0.5095; 0.5138 0.7512 0.7487; 0.5182 0.7527 0.2489; 0.4762 0.4907 0.0041; 0.4856 0.4917 0.5037; 0.5101 0.2566 0.7486; 0.2701 0.9910 0.2513; 0.2370 0.7564 0.0015; 0.2329 0.7581 0.5009; 0.2298 0.2533 0.0011", "Zr": "0.0126 0.7604 0.7537; 0.9792 0.4933 0.9961; 0.0165 0.2539 0.2505; 0.7645 0.9911 0.7529; 0.7601 0.9860 0.2587; 0.7353 0.7480 0.9868; 0.7671 0.4923 0.2543; 0.7264 0.2754 0.9848; 0.4904 0.9907 0.0021; 0.4856 0.9911 0.5040; 0.5214 0.2568 0.2555; 0.2639 0.9911 0.7552; 0.2598 0.4935 0.7500; 0.2642 0.4896 0.2545; 0.2352 0.2566 0.5036", "O": "0.8602 0.8541 0.8685; 0.8864 0.8592 0.6204; 0.8628 0.8520 0.3706; 0.9005 0.9037 0.1195; 0.9293 0.5972 0.8231; 0.8199 0.5917 0.5685; 0.9364 0.5930 0.3195; 0.8187 0.5949 0.0796; 0.8461 0.3758 0.8614; 0.8918 0.3570 0.6187; 0.8655 0.3574 0.3731; 0.8812 0.3439 0.1155; 0.9162 0.1065 0.8601; 0.8243 0.0979 0.5855; 0.9281 0.0927 0.3263; 0.6107 0.8848 0.8731; 0.6364 0.8922 0.6250; 0.6153 0.8908 0.3746; 0.6481 0.8816 0.1237; 0.6792 0.6455 0.8160; 0.5669 0.6605 0.5689; 0.6825 0.6563 0.3254; 0.5653 0.6545 0.0713; 0.5906 0.3761 0.8880; 0.6419 0.3978 0.6387; 0.6166 0.3909 0.3834; 0.6329 0.3956 0.1290; 0.6738 0.1528 0.8253; 0.5706 0.1611 0.5741; 0.6874 0.1564 0.3335; 0.6023 0.1397 0.0879; 0.3631 0.8556 0.8771; 0.3854 0.8550 0.6269; 0.3646 0.8554 0.3760; 0.3969 0.8585 0.1261; 0.4283 0.5906 0.8250; 0.3187 0.5918 0.5711; 0.4346 0.5885 0.3225; 0.3135 0.5898 0.0763; 0.3494 0.3587 0.8763; 0.3867 0.3591 0.6268; 0.3668 0.3557 0.3785; 0.3866 0.3507 0.1265; 0.4298 0.0936 0.8291; 0.3217 0.0926 0.5779; 0.4363 0.0904 0.3246; 0.3253 0.0933 0.0756; 0.1109 0.8970 0.8845; 0.1362 0.8928 0.6278; 0.1128 0.8931 0.3777; 0.1542 0.8790 0.1350; 0.1799 0.6601 0.8251; 0.0703 0.6568 0.5751; 0.1805 0.6583 0.3236; 0.0627 0.6611 0.0687; 0.1014 0.3864 0.8751; 0.1348 0.3902 0.6260; 0.1158 0.3908 0.3763; 0.1345 0.3885 0.1249; 0.1753 0.1558 0.8248; 0.0688 0.1529 0.5798; 0.1827 0.1545 0.3273; 0.0689 0.1452 0.0792"}}, "notes_on_the_results": {"doubts": ["In every method the tetragonal cell has distorted with the cell's own period, and only 27 to 46% of the Hf and Zr that could have eight bonds keep them. That can halve its permittivity.", "The tetragonal phase's atoms moved further after its cell was relaxed, which leaves a stress of 0.3 GPa in r²SCAN+rVV10."]}, "run_times": ["one phase's search with PET-MAD, and its r²SCAN+rVV10 relaxations in our DFT code, 3 runs (95 atoms): 739 to 1,021 s each on 4 vCPUs (AMD EPYC).", "one phase's search with PET-MAD, and its r²SCAN+rVV10 relaxations in our DFT code, 3 runs (95 atoms): 730 to 1,269 s each on 8 vCPUs (AMD EPYC).", "one phase's r²SCAN+rVV10 relaxations in our DFT code as a clamped film, with starts and steps from PET-MAD, 3 runs (95 atoms): 192 to 635 s each on 8 vCPUs (AMD EPYC).", "r²SCAN+rVV10 relaxations and responses to fields and strains, for 3 phases, in our DFT code (95 atoms): 3,707 s on 16 vCPUs (AMD EPYC).", "the phases relaxed again in r²SCAN, in our DFT code, with steps from PET-MAD (95 atoms): 213 s on 8 vCPUs (AMD EPYC).", "r²SCAN relaxations and responses to fields and strains, for 2 phases, in our DFT code (95 atoms): 1,647 s on 16 vCPUs (AMD EPYC).", "the phases relaxed again in PBEsol, in our DFT code, with steps from PET-MAD (95 atoms): 263 s on 8 vCPUs (AMD EPYC).", "PBEsol relaxations and responses to fields and strains, for 2 phases, in our DFT code (95 atoms): 1,039 s on 16 vCPUs (AMD EPYC).", "the phases relaxed again in LDA, in our DFT code, with steps from PET-MAD (95 atoms): 267 s on 8 vCPUs (AMD EPYC).", "LDA relaxations and responses to fields and strains, for 3 phases, in our DFT code (95 atoms): 1,287 s on 16 vCPUs (AMD EPYC).", "HSE06 single points in our DFT code, with a search for lower electronic states (95 atoms): 36 s on one H200."]}